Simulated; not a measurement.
{"formula": "CeSc2WO8", "space_group": "Cmmm", "property": "relaxed structure and formation energy", "method": {"name": "r²SCAN", "program": "dft", "known_error": "On oxides and halides in our tests, it missed measured formation enthalpies by 0.07 eV per atom and volumes by 1% on average. Its competing phases and elements may have used any of our builds. Put on one zero, their energies agreed within 0.13 meV per atom in nine of ten, but about one magnetic run in fifty ended in another state."}, "notes": ["A learned potential took the relaxation's first steps, and DFT finished it. No distortion of lower symmetry was looked for, except any that an order of spins or orbitals brings, so the crystal may be unstable against one.", "The values with spin–orbit coupling rest on a further run, with no atom moved. All the others leave it out.", "The hull is built from a list of measured and predicted phases of these elements, in the same method. Most of those were relaxed by a learned potential and then loosely by DFT, which in a few left the potential's cell as it was.", "In our tests the cohesive energies of 22 transition metals missed by 0.4 eV per atom on average, and a compound carries its elements' errors in proportion.", "A label such as O1 counts that element's sites, in the structure's order.", "The formation energy is relative to fcc Ce, hcp Sc (ferromagnetic in r²SCAN, unlike the real metal; the moments lower that metal by about 40 meV per Sc atom), bcc W and O₂ molecules.", "Our list of phases has no other structure of this formula, so none was compared.", "The gap in r²SCAN is typically 20 to 30% too narrow, by our tests.", "With spin–orbit coupling a gap in r²SCAN is usually too narrow, so it needn't be nearer the real one than the gap without."], "values": {"formation_energy_eV_per_atom": -3.269, "energy_above_hull_meV_per_atom": 67, "cohesive_energy_eV_per_atom": 6.83, "band_gap_eV": 2.07, "gap_is_direct": true, "least_direct_gap_eV": 2.07, "density_g_per_cm3": 5.94, "volume_Å3_per_atom": 12.63, "magnetic_order": "none", "formation_energy_with_spin_orbit_eV_per_atom": -3.266, "band_gap_with_spin_orbit_eV": 1.97, "least_direct_gap_with_spin_orbit_eV": 1.97, "dimensions_of_bonding": 3, "is_polar": false, "nearest_neighbours_Å": {"W–O": 1.92, "Sc–O": 2.11, "Ce–O": 2.12}, "neighbours": {"Ce": "6 O (2 at 2.12 and 4 at 2.31 Å) [CeO₆ octahedron, angles 69 to 111°]", "Sc": "6 O (4 at 2.11 and 2 at 2.16 Å) [ScO₆ octahedron, angles 73 to 102°]", "W": "6 O (4 at 1.92 and 2 at 1.93 Å) [WO₆ octahedron, angles 86 to 94°]", "O1": "2 Sc at 2.11 Å and 1 Ce at 2.12 Å", "O2": "1 W at 1.93 Å and 2 Sc at 2.16 Å", "O3": "1 W at 1.92 Å, 1 Sc at 2.11 Å and 1 Ce at 2.31 Å"}, "shortest_distances_of_other_pairs_Å": {"Sc–Sc": 3.21, "Ce–W": 3.31, "Sc–W": 3.73, "Ce–Sc": 3.77}, "lowest_mixture_of_other_formulas": [{"formula": "Sc2WO6", "space_group": "P321", "share_of_atoms": 0.75, "formation_energy_eV_per_atom": -3.208, "structure_is_by_analogy": true}, {"formula": "CeO2", "space_group": "Fm-3m", "share_of_atoms": 0.25, "formation_energy_eV_per_atom": -3.718, "structure_is_from": "the Materials Project"}], "energy_above_that_mixture_meV_per_atom": 67}, "structure": {"cell": {"a": 6.733, "b": 6.811, "c": 6.61}, "sites": [["Ce", "2a", 0, 0, 0], ["Sc", "4l", 0, 0.5, 0.2569], ["W", "2d", 0, 0, 0.5], ["O", "4g", 0.3143, 0, 0], ["O", "4h", 0.2867, 0, 0.5], ["O", "8n", 0, 0.1918, 0.2877]], "relaxed_in": "r²SCAN", "before_relaxation": {"source": "a calculated one from the Alexandria database", "space_group": "Cmmm", "cell": {"a": 6.803, "b": 6.899, "c": 6.664}, "sites": [["Ce", "2a", 0, 0, 0], ["Sc", "4l", 0, 0.5, 0.2557], ["W", "2d", 0, 0, 0.5], ["O", "4g", 0.314, 0, 0], ["O", "4h", 0.2888, 0, 0.5], ["O", "8n", 0, 0.1921, 0.2849]]}}, "notes_on_the_results": {"notes": ["Through its 6 O, Ce shares edges with 2 W, and corners with 8 Sc. Through its 6 O, Sc shares edges with 2 Sc, and corners with 4 Ce and 4 W. Through its 6 O, W shares edges with 2 Ce, and corners with 8 Sc.", "No moments survive from a start with parallel spins.", "The band gap is direct, at the zone-boundary point k = (0, 1, 0.5). Here k is in the reciprocal axes of the conventional cell."]}, "run_times": {"relaxation_and_ground_state": ["The learned potential PET-MAD, first guess at the structure, which DFT may not use (12 atoms): 12 s on 4 vCPUs (Intel Xeon).", "r²SCAN single point, 3 runs (12 atoms): from 6 s (36 k-points) to 19 s (72 k-points, spin-polarised) on 4 vCPUs (Intel Xeon), summing to 41 s.", "r²SCAN relaxation (12 atoms, 72 k-points, 6 steps): 18 s on 4 vCPUs (Intel Xeon).", "r²SCAN single point with band energies, 3 runs (12 atoms, 72 k-points): from 9 s (bands at 15 k-points) to 15 s (bands at 91 k-points) on 4 vCPUs (Intel Xeon), summing to 35 s.", "r²SCAN+SOC single point with band energies (12 atoms, 36 k-points, bands at 11 k-points): 16 s on 4 vCPUs (Intel Xeon).", "r²SCAN+SOC single point with band energies (12 atoms, 36 k-points, with a search for the band edges over many further k-points): 14 s on 16 vCPUs (Intel Xeon).", "Together these used 12 vCPU-minutes."]}}